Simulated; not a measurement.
{"formula": "VMoP2", "space_group": "Imm2", "property": "plasma frequency and Fermi velocity", "method": {"name": "r²SCAN", "program": "The DFT code and BoltzTraP2 26.3.1", "known_error": "In our tests on 28 metals, its plasma frequencies missed the measured ones by 13% in the median and were mostly too high, most of all in the magnets Fe and FeSn, at 1.7 and 2.6 times the measured."}, "notes": ["BoltzTraP2 interpolated the bands from 605 irreducible k-points. The sums over the Fermi surface are at 300 K, without spin–orbit coupling. The plasma frequency is Drude's, unscreened. All electrons are taken to have one mean free path λ, which isn't calculated. Correlations that make electrons heavier are left out."], "values": {"plasma_frequency_eV": 4.06, "rms_fermi_velocity_1e5_m_per_s": 4.17, "resistivity_times_mean_free_path_1e-16_ohm_m2": 13.0, "lowest_plasma_frequency_eV": 3.84, "highest_plasma_frequency_eV": 4.32, "resistivity_times_mean_free_path_along_best_axis_1e-16_ohm_m2": 12.0, "resistivity_times_mean_free_path_along_worst_axis_1e-16_ohm_m2": 14.3}, "structure": {"cell": {"a": 3.179, "b": 3.196, "c": 10.879}, "sites": [["V", "2a", 0, 0, 0], ["Mo", "2b", 0, 0.5, 0.248], ["P", "2a", 0, 0, 0.5759], ["P", "2b", 0, 0.5, 0.835]], "relaxed_in": "r²SCAN", "starting_structure": "a calculated one, made by putting other elements into a structure from the Materials Project or the Crystallography Open Database and relaxing it with the learned potential PET-OMat"}, "ground_state": {"method": "r²SCAN", "program": "dft", "energy_above_hull_meV_per_atom": 22, "magnetic_order": "none"}, "notes_on_the_results": {"notes": ["The plasma frequency is 4.32 eV along a, 4.02 along c and 3.84 along b, with a root mean square of 4.06. On their own k-mesh, these sums have 0.50 states per eV and atom at the Fermi level.", "The resistivity times λ is 12.0 × 10⁻¹⁶ Ω m² along a, 12.8 along c and 14.3 along b, with a harmonic mean of 13.0.", "The remaining notes are on the crystal's structure and ground state.", "The crystal lies 22 meV per atom above another structure of this formula, one from our own calculations in space group P6_3/mmc."]}, "run_times": {"this_property": ["r²SCAN single point with band energies, 3 runs (4 atoms, 768 k-points): from 13 s (bands at 197 k-points) to 17 s (bands at 320 k-points) on 4 vCPUs (Intel Xeon), summing to 47 s.", "BoltzTraP2, band interpolation and Boltzmann transport, 2 runs (4 atoms): 4 s (2 bands, 197 irreducible k-points) and 5 s (3 bands, 605 irreducible k-points) on 4 vCPUs (AMD EPYC).", "Together these used 3.7 vCPU-minutes."]}}